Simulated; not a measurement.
{"formula": "YbAgSb", "space_group": "Pnma", "property": "optical response and colour of a metal", "method": {"name": "r²SCAN", "program": "dft", "known_error": "In our tests on 21 metals, its reflectance near 633 nm missed the measured one by 4 percentage points in the median, but by 19 to 28 in copper, TiN and AuAl₂, and in an earlier test by 38 in VN."}, "notes": ["The spectrum is that of independent particles, without local fields or spin–orbit coupling. The free electrons' damping isn't calculated, but taken as 0.1 eV. The transitions between bands are smeared by 0.1 eV, and their lifetimes, which would smooth peaks and dips, are left out.", "A reflectance is a flat surface's at normal incidence, and the colour is that of its mirror reflection in daylight. They and ε are means over polarisations. The film is free-standing and has that mean ε, and the sunlight is AM1.5G. The sphere is far smaller than the wavelength, and a value for a range is a mean over photon energy.", "r²SCAN puts the filled d bands of Ag too high, so any transitions from them begin too low, in a true metal by some tenths of an eV. Correlation, which makes the electrons of a narrow f band heavier, is left out, so the real plasma energies are probably lower. r²SCAN misplaces the f levels of Yb, so the transitions from or to them are unreliable.", "The lowest plasmon is taken as the first energy at which ε₁ rises through zero with an ε₂ under 2, or under 5 if that zero is sharp. The strongest peak of energy loss can lie far higher. Over 8 eV ε₁ often grazes zero, so the plasmon can be many eV wide, and another zero could have counted. Its energy hasn't been tested against measurement.", "The remaining notes are on the crystal's structure and ground state.", "r²SCAN binds trivalent Yb too weakly, by about 0.6 eV for each Yb atom beyond its usual error, and divalent YbCl₂ by 0.4, in our tests against measurement."], "caution": "The crystal's structure or ground state is in some doubt; see the notes after the results.", "values": {"unscreened_plasma_energy_of_free_electrons_eV": 1.4, "least_unscreened_plasma_energy_over_polarisations_eV": 0.98, "polarisation_of_plasmon_and_onset": "along c", "lowest_plasmon_eV": 13.13, "interband_onset_eV": null, "reflectance_percent": {"450 nm": 49, "550 nm": 44, "633 nm": 41, "650 nm": 40}, "permittivity_at_633_nm": {"ε1": 16, "ε2": 9.9}, "interband_ε2": {"0.5 eV": 14, "0.75 eV": 16, "1 eV": 11, "1.25 eV": 7.8, "1.5 eV": 7.4, "2 eV": 10, "3 eV": 17, "5 eV": 6.4}, "colour_CIELAB": {"L*": 72, "a*": -1, "b*": -5, "C*": 6}, "sunlight_absorbed_by_an_opaque_piece_percent": 59, "daylight_through_a_10_nm_film_percent": 28, "width_of_hyperbolic_range_eV": 0.0, "absorption_of_a_small_sphere_in_water_um2_per_um3": {"400 to 700 nm": 8.1, "700 to 1350 nm": 3.9}, "mean_interband_ε2_from_800_to_2500_nm": 11}, "structure": {"cell": {"a": 7.574, "b": 4.526, "c": 8.511}, "sites": [["Yb", "4c", 0.0266, 0.25, 0.1969], ["Ag", "4c", 0.1399, 0.25, 0.566], ["Sb", "4c", 0.2511, 0.25, 0.8867]], "relaxed_in": "r²SCAN", "starting_structure": "a measured one from the Crystallography Open Database"}, "ground_state": {"method": "r²SCAN", "program": "dft", "energy_above_hull_meV_per_atom": 0, "magnetic_order": "none"}, "notes_on_the_results": {"notes": ["The free electrons' plasma energy is 1.40 eV (1.0 along a, 1.5 along b and 1.7 along c). The plasmon is given for light polarised along c, where the crystal conducts best. That polarisation's ε₁ first rises through zero at 0.27 eV, but with an ε₂ of 25 that is too damped to count as a plasmon. The lowest zero that is sharp, or has little loss, is the plasmon at 13.13 eV.", "Up to 8 eV, the mean ε₂ of the transitions between bands has local peaks of 16 at 0.7 eV and 20 at 2.7 eV. For light polarised along c, the ε₂ of the transitions between bands is already over 1 at 0.3 eV, the lowest energy that is looked at, so no onset is given. A clear window, in which it stays under 1 just above the plasmon, is looked for only where the plasmon lies under 5 eV.", "At 633 nm, depending on the polarisation, it reflects 41% along a, 37% along b and 43% along c, a contrast of 6 points.", "Between 0.5 and 5 eV, a small sphere of it in water absorbs with its most prominent peak at 1.04 eV, where its cross-section for each volume is 4.6 μm² per μm³ and ε is 6.8 + 9.0i for the polarisation that absorbs most. By 5 eV that cross-section has risen further, to 80. The sphere's plasmon needs ε₁ near −3.5 and a small ε₂.", "From 3.01 eV to 3.90 eV, ε₁ is negative for one polarisation and positive for another. But to count as hyperbolic it has to be larger in size than ε₂ in both, and no such range is 0.05 eV wide. Within that stretch it comes nearest at 3.64 eV, where ε is −2.7 + 16i along a, 3.8 + 17i along b and −2.7 + 13i along c.", "The remaining notes are on the crystal's structure and ground state.", "r²SCAN puts ytterbium's filled 4f states too high, which often closes a gap. In that functional the crystal's electrons nearly fill whole bands, so the real one may well be a semiconductor.", "Spin–orbit coupling takes the ground state's density of states at the Fermi level from 0.31 to 4.23 per eV per atom. So large a change may come from a sharp peak, and is then unreliable."]}, "run_times": {"this_property": ["r²SCAN single point with independent-particle optics (12 atoms, 224 k-points, 112-point k-mesh for the optics, 220 bands, k·p interpolation between the k-points): 5.5 min on 4 vCPUs (AMD EPYC)."]}}